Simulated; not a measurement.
{"material": "amorphous Hf₀.₈Ca₀.₂O₁.₈ on GaN", "family": "amorphous insulators on GaN and silicon carbide", "design": {"channel": "GaN", "host": "Hf", "guest": "Ca", "share": 0.2, "nitrogen": 0}, "what": "one periodic stack of amorphous Hf₀.₈Ca₀.₂O₁.₈ and GaN(0001), with two interfaces", "formula": "Ca8Ga120Hf32H18N120O81", "method": "Quenched from the melt with the learned potential PET-MAD, and partly relaxed in r²SCAN with the channel's inner planes held. The barriers use this stack's line-up, HSE06 edges for the channel, and dielectric-dependent PBE0 edges for the vibrating glass. The channel is two mirrored halves, whose backs are capped with hydrogen and face each other across a gap.", "check_against_measurements": {"summary": "Barriers for holes were compared with 18 photoemission values from three groups, mostly of simple oxides on GaN. A change of insulator within one group's values was 0.63 eV off, against 1.03 eV for predicting no change, but among the metal oxides alone it was hardly better than predicting no change. Barriers for electrons failed the same check (1.6 eV off, no better than no change), and oxynitrides, the interface's own dipole and the other properties are unchecked.", "properties": {"barrier for holes": {"bar": "missed, with an error in a change of 0.63 eV, where 0.5 was allowed and predicting no change gives 1.03", "least_change_taken_as_resolved": "0.65 eV"}}, "failed": {"barrier for electrons": "an error in a change of 1.63 eV, against a bar of 0.50 and 1.60 for predicting no change"}}, "caveats": ["The hybrid's gaps of these glasses can miss those of real films by about 2 eV either way. Silica's is 9.9 eV against a measured 8.9 (Afanas'ev and Stesmans, 2000), and MgO's barriers on GaN are 2.3 eV for holes and 0.1 for electrons, against a measured 1.2 and 2.8 (Supardan and colleagues, 2019)."], "caution": "Some of these results are doubtful; see the notes after them.", "against_photoemission": "This very pair wasn't compared. In the check's HfO₂ on GaN, the barrier for holes is 0.31 eV above the median of 2 series of measurements (whose values span 1.3 eV). This design may miss by another amount.", "quench_ps": 13.8, "barriers_ev": {"electrons": 1.673, "holes": 1.411}, "r2scan_gap_at_one_k_point_ev": 2.353, "largest_force_left_ev_angstrom": 0.094, "structure_from_learned_potential": {"lattice_angstrom": [[9.567, 5.524, 0.0], [-9.567, 5.524, 0.0], [0.0, 0.0, 46.952]], "sites_fractional": [["Ga", 0.9986, 0.4896, 0.5983], ["Ga", 0.1695, 0.8351, 0.598], ["Ga", 0.0019, 0.9991, 0.5953], ["Ga", 0.1671, 0.3295, 0.5971], ["Ga", 0.3325, 0.6628, 0.5991], ["Ga", 0.3358, 0.1676, 0.598], ["Ga", 0.498, 0.4992, 0.5975], ["Ga", 0.6651, 0.8328, 0.5977], ["Ga", 0.4987, 0.9994, 0.5979], ["Ga", 0.6685, 0.3349, 0.5967], ["Ga", 0.8298, 0.6675, 0.5986], ["Ga", 0.8279, 0.1623, 0.596], ["N", 0.165, 0.6636, 0.5857], ["N", 0.334, 1.0, 0.5839], ["N", 0.1688, 0.1657, 0.5833], ["N", 0.3314, 0.4975, 0.5837], ["N", 0.4976, 0.8316, 0.5846], ["N", 0.5008, 0.3338, 0.5839], ["N", 0.6641, 0.6656, 0.584], ["N", 0.833, 0.9981, 0.5836], ["N", 0.6641, 0.1661, 0.5832], ["N", 0.8365, 0.5025, 0.5849], ["N", 0.9997, 0.8298, 0.5838], ["N", 0.9989, 0.3266, 0.5833], ["Ga", 0.1667, 0.6663, 0.5432], ["Ga", 0.3335, 0.0001, 0.5424], ["Ga", 0.1674, 0.167, 0.542], ["Ga", 0.3332, 0.5, 0.5424], ["Ga", 0.4994, 0.833, 0.5428], ["Ga", 0.4999, 0.3333, 0.5424], ["Ga", 0.6665, 0.6665, 0.5424], ["Ga", 0.8331, 0.9996, 0.542], ["Ga", 0.6659, 0.1665, 0.542], ["Ga", 0.8342, 0.5009, 0.5428], ["Ga", 1.0, 0.8321, 0.5423], ["Ga", 0.0001, 0.3327, 0.542], ["N", 0.0, 0.5, 0.5286], ["N", 0.1667, 0.8333, 0.5286], ["N", 0.0, 0.0, 0.5286], ["N", 0.1667, 0.3333, 0.5286], ["N", 0.3333, 0.6667, 0.5286], ["N", 0.3333, 0.1667, 0.5286], ["N", 0.5, 0.5, 0.5286], ["N", 0.6667, 0.8333, 0.5286], ["N", 0.5, 0.0, 0.5286], ["N", 0.6667, 0.3333, 0.5286], ["N", 0.8333, 0.6667, 0.5286], ["N", 0.8333, 0.1667, 0.5286], ["Ga", 0.0, 0.5, 0.4869], ["Ga", 0.1667, 0.8333, 0.4869], ["Ga", 0.0, 0.0, 0.4869], ["Ga", 0.1667, 0.3333, 0.4869], ["Ga", 0.3333, 0.6667, 0.4869], ["Ga", 0.3333, 0.1667, 0.4869], ["Ga", 0.5, 0.5, 0.4869], ["Ga", 0.6667, 0.8333, 0.4869], ["Ga", 0.5, 0.0, 0.4869], ["Ga", 0.6667, 0.3333, 0.4869], ["Ga", 0.8333, 0.6667, 0.4869], ["Ga", 0.8333, 0.1667, 0.4869], ["N", 0.1667, 0.6667, 0.4733], ["N", 0.3333, 1.0, 0.4733], ["N", 0.1667, 0.1667, 0.4733], ["N", 0.3333, 0.5, 0.4733], ["N", 0.5, 0.8333, 0.4733], ["N", 0.5, 0.3333, 0.4733], ["N", 0.6667, 0.6667, 0.4733], ["N", 0.8333, 1.0, 0.4733], ["N", 0.6667, 0.1667, 0.4733], ["N", 0.8333, 0.5, 0.4733], ["N", 0.0, 0.8333, 0.4733], ["N", 1.0, 0.3333, 0.4733], ["Ga", 0.1667, 0.6667, 0.4316], ["Ga", 0.3333, 1.0, 0.4316], ["Ga", 0.1667, 0.1667, 0.4316], ["Ga", 0.3333, 0.5, 0.4316], ["Ga", 0.5, 0.8333, 0.4316], ["Ga", 0.5, 0.3333, 0.4316], ["Ga", 0.6667, 0.6667, 0.4316], ["Ga", 0.8333, 1.0, 0.4316], ["Ga", 0.6667, 0.1667, 0.4316], ["Ga", 0.8333, 0.5, 0.4316], ["Ga", 0.0, 0.8333, 0.4316], ["Ga", 1.0, 0.3333, 0.4316], ["N", 0.0, 0.5, 0.418], ["N", 0.1667, 0.8333, 0.418], ["N", 0.0, 0.0, 0.418], ["N", 0.1667, 0.3333, 0.418], ["N", 0.3333, 0.6667, 0.418], ["N", 0.3333, 0.1667, 0.418], ["N", 0.5, 0.5, 0.418], ["N", 0.6667, 0.8333, 0.418], ["N", 0.5, 0.0, 0.418], ["N", 0.6667, 0.3333, 0.418], ["N", 0.8333, 0.6667, 0.418], ["N", 0.8333, 0.1667, 0.418], ["Ga", 0.0, 0.5, 0.3763], ["Ga", 0.1667, 0.8333, 0.3763], ["Ga", 0.0, 0.0, 0.3763], ["Ga", 0.1667, 0.3333, 0.3763], ["Ga", 0.3333, 0.6667, 0.3763], ["Ga", 0.3333, 0.1667, 0.3763], ["Ga", 0.5, 0.5, 0.3763], ["Ga", 0.6667, 0.8333, 0.3763], ["Ga", 0.5, 0.0, 0.3763], ["Ga", 0.6667, 0.3333, 0.3763], ["Ga", 0.8333, 0.6667, 0.3763], ["Ga", 0.8333, 0.1667, 0.3763], ["N", 0.1667, 0.6667, 0.3627], ["N", 0.3333, 1.0, 0.3627], ["N", 0.1667, 0.1667, 0.3627], ["N", 0.3333, 0.5, 0.3627], ["N", 0.5, 0.8333, 0.3627], ["N", 0.5, 0.3333, 0.3627], ["N", 0.6667, 0.6667, 0.3627], ["N", 0.8333, 1.0, 0.3627], ["N", 0.6667, 0.1667, 0.3627], ["N", 0.8333, 0.5, 0.3627], ["N", 0.0, 0.8333, 0.3627], ["N", 1.0, 0.3333, 0.3627], ["H", 0.3333, 1.0, 0.341], ["H", 0.1667, 0.1667, 0.341], ["H", 0.3333, 0.5, 0.341], ["H", 0.5, 0.8333, 0.341], ["H", 0.6667, 0.6667, 0.341], ["H", 0.6667, 0.1667, 0.341], ["H", 0.8333, 0.5, 0.341], ["H", 0.0, 0.8333, 0.341], ["H", 1.0, 0.3333, 0.341], ["Ga", 0.0029, 0.5043, 0.001], ["Ga", 0.171, 0.8363, 0.998], ["Ga", 0.0025, 0.9999, 0.9989], ["Ga", 0.1604, 0.3336, 0.0003], ["Ga", 0.333, 0.6629, 0.9989], ["Ga", 0.3323, 0.1665, 0.9995], ["Ga", 0.497, 0.4961, 0.9994], ["Ga", 0.6708, 0.8325, 0.9999], ["Ga", 0.5048, 0.9972, 0.9998], ["Ga", 0.6676, 0.3358, 0.0008], ["Ga", 0.8378, 0.6697, 0.0026], ["Ga", 0.8336, 0.1681, 0.9984], ["N", 0.171, 0.6703, 0.0135], ["N", 0.3379, 0.0009, 0.0127], ["N", 0.1655, 0.1679, 0.0129], ["N", 0.3306, 0.4976, 0.0138], ["N", 0.5013, 0.8285, 0.0128], ["N", 0.4987, 0.3316, 0.0136], ["N", 0.6655, 0.664, 0.0133], ["N", 0.8362, 0.002, 0.0129], ["N", 0.6685, 0.168, 0.0133], ["N", 0.8345, 0.5011, 0.0146], ["N", 0.0062, 0.8372, 0.0139], ["N", 0.995, 0.3336, 0.0138], ["Ga", 0.1678, 0.6678, 0.055], ["Ga", 0.3339, 0.9999, 0.0546], ["Ga", 0.1665, 0.1668, 0.0549], ["Ga", 0.3329, 0.4999, 0.0551], ["Ga", 0.4998, 0.8322, 0.0549], ["Ga", 0.4996, 0.333, 0.0551], ["Ga", 0.6658, 0.6661, 0.0552], ["Ga", 0.8342, 0.0008, 0.0548], ["Ga", 0.6673, 0.1669, 0.055], ["Ga", 0.8336, 0.4997, 0.0558], ["Ga", 0.002, 0.8347, 0.0553], ["Ga", 0.999, 0.333, 0.0553], ["N", 0.0, 0.5, 0.0689], ["N", 0.1667, 0.8333, 0.0689], ["N", 0.0, 0.0, 0.0689], ["N", 0.1667, 0.3333, 0.0689], ["N", 0.3333, 0.6667, 0.0689], ["N", 0.3333, 0.1667, 0.0689], ["N", 0.5, 0.5, 0.0689], ["N", 0.6667, 0.8333, 0.0689], ["N", 0.5, 0.0, 0.0689], ["N", 0.6667, 0.3333, 0.0689], ["N", 0.8333, 0.6667, 0.0689], ["N", 0.8333, 0.1667, 0.0689], ["Ga", 0.0, 0.5, 0.1106], ["Ga", 0.1667, 0.8333, 0.1106], ["Ga", 0.0, 0.0, 0.1106], ["Ga", 0.1667, 0.3333, 0.1106], ["Ga", 0.3333, 0.6667, 0.1106], ["Ga", 0.3333, 0.1667, 0.1106], ["Ga", 0.5, 0.5, 0.1106], ["Ga", 0.6667, 0.8333, 0.1106], ["Ga", 0.5, 0.0, 0.1106], ["Ga", 0.6667, 0.3333, 0.1106], ["Ga", 0.8333, 0.6667, 0.1106], ["Ga", 0.8333, 0.1667, 0.1106], ["N", 0.1667, 0.6667, 0.1243], ["N", 0.3333, 1.0, 0.1243], ["N", 0.1667, 0.1667, 0.1243], ["N", 0.3333, 0.5, 0.1243], ["N", 0.5, 0.8333, 0.1243], ["N", 0.5, 0.3333, 0.1243], ["N", 0.6667, 0.6667, 0.1243], ["N", 0.8333, 1.0, 0.1243], ["N", 0.6667, 0.1667, 0.1243], ["N", 0.8333, 0.5, 0.1243], ["N", 0.0, 0.8333, 0.1243], ["N", 1.0, 0.3333, 0.1243], ["Ga", 0.1667, 0.6667, 0.1659], ["Ga", 0.3333, 1.0, 0.1659], ["Ga", 0.1667, 0.1667, 0.1659], ["Ga", 0.3333, 0.5, 0.1659], ["Ga", 0.5, 0.8333, 0.1659], ["Ga", 0.5, 0.3333, 0.1659], ["Ga", 0.6667, 0.6667, 0.1659], ["Ga", 0.8333, 1.0, 0.1659], ["Ga", 0.6667, 0.1667, 0.1659], ["Ga", 0.8333, 0.5, 0.1659], ["Ga", 0.0, 0.8333, 0.1659], ["Ga", 1.0, 0.3333, 0.1659], ["N", 0.0, 0.5, 0.1796], ["N", 0.1667, 0.8333, 0.1796], ["N", 0.0, 0.0, 0.1796], ["N", 0.1667, 0.3333, 0.1796], ["N", 0.3333, 0.6667, 0.1796], ["N", 0.3333, 0.1667, 0.1796], ["N", 0.5, 0.5, 0.1796], ["N", 0.6667, 0.8333, 0.1796], ["N", 0.5, 0.0, 0.1796], ["N", 0.6667, 0.3333, 0.1796], ["N", 0.8333, 0.6667, 0.1796], ["N", 0.8333, 0.1667, 0.1796], ["Ga", 0.0, 0.5, 0.2213], ["Ga", 0.1667, 0.8333, 0.2213], ["Ga", 0.0, 0.0, 0.2213], ["Ga", 0.1667, 0.3333, 0.2213], ["Ga", 0.3333, 0.6667, 0.2213], ["Ga", 0.3333, 0.1667, 0.2213], ["Ga", 0.5, 0.5, 0.2213], ["Ga", 0.6667, 0.8333, 0.2213], ["Ga", 0.5, 0.0, 0.2213], ["Ga", 0.6667, 0.3333, 0.2213], ["Ga", 0.8333, 0.6667, 0.2213], ["Ga", 0.8333, 0.1667, 0.2213], ["N", 0.1667, 0.6667, 0.2349], ["N", 0.3333, 1.0, 0.2349], ["N", 0.1667, 0.1667, 0.2349], ["N", 0.3333, 0.5, 0.2349], ["N", 0.5, 0.8333, 0.2349], ["N", 0.5, 0.3333, 0.2349], ["N", 0.6667, 0.6667, 0.2349], ["N", 0.8333, 1.0, 0.2349], ["N", 0.6667, 0.1667, 0.2349], ["N", 0.8333, 0.5, 0.2349], ["N", 0.0, 0.8333, 0.2349], ["N", 1.0, 0.3333, 0.2349], ["H", 0.3333, 1.0, 0.2566], ["H", 0.1667, 0.1667, 0.2566], ["H", 0.3333, 0.5, 0.2566], ["H", 0.5, 0.8333, 0.2566], ["H", 0.6667, 0.6667, 0.2566], ["H", 0.6667, 0.1667, 0.2566], ["H", 0.8333, 0.5, 0.2566], ["H", 0.0, 0.8333, 0.2566], ["H", 1.0, 0.3333, 0.2566], ["O", 0.1762, 0.8511, 0.6379], ["Hf", 0.833, 0.8516, 0.6603], ["O", 0.7948, 0.4194, 0.8567], ["O", 0.3828, 0.2753, 0.8189], ["O", 0.8039, 0.774, 0.8587], ["O", 0.0457, 0.0898, 0.845], ["O", 0.6511, 0.2797, 0.8017], ["O", 0.6697, 0.3388, 0.6364], ["O", 0.5395, 0.7491, 0.7453], ["O", 0.8533, 0.3561, 0.9188], ["O", 0.9498, 0.8949, 0.7372], ["O", 0.5436, 0.9997, 0.9614], ["O", 0.4146, 0.4242, 0.7448], ["Hf", 0.9906, 0.2771, 0.9254], ["O", 0.5003, 0.8916, 0.7944], ["Hf", 0.58, 0.8587, 0.83], ["O", 0.1637, 0.4994, 0.9114], ["O", 0.6813, 0.8466, 0.6367], ["Hf", 0.0221, 0.4529, 0.719], ["O", 0.3594, 0.5672, 0.7933], ["O", 0.1303, 0.3466, 0.9616], ["Hf", 0.3111, 0.464, 0.938], ["O", 0.3214, 0.0544, 0.9055], ["O", 0.9803, 0.5866, 0.7008], ["Hf", 0.9852, 0.2862, 0.659], ["Hf", 0.6068, 0.3233, 0.8386], ["Hf", 0.5787, 0.4115, 0.665], ["O", 0.1914, 0.9465, 0.8152], ["O", 0.8213, 0.6801, 0.6382], ["O", 0.7065, 0.8308, 0.9052], ["O", 0.2428, 0.8012, 0.7748], ["Hf", 0.9537, 0.464, 0.8817], ["Ca", 0.4087, 0.2174, 0.7235], ["O", 0.9928, 0.8326, 0.6822], ["Ca", 0.1783, 0.7453, 0.825], ["O", 0.1367, 0.431, 0.6859], ["O", 0.7171, 0.6555, 0.7466], ["Hf", 0.7191, 0.1504, 0.7279], ["O", 0.0907, 0.2674, 0.7337], ["Hf", 0.3234, 0.4895, 0.6631], ["O", 0.7436, 0.6087, 0.9148], ["Hf", 0.237, 0.3921, 0.7615], ["O", 0.0017, 0.6264, 0.9101], ["Hf", 0.6857, 0.9916, 0.9351], ["O", 0.3919, 0.8197, 0.851], ["O", 0.4841, 0.4857, 0.637], ["Hf", 0.7551, 0.8474, 0.7605], ["Hf", 0.3093, 0.6187, 0.8751], ["O", 0.9703, 0.6754, 0.7503], ["Hf", 0.032, 0.0814, 0.7169], ["O", 0.1474, 0.2767, 0.7959], ["Hf", 0.4369, 0.4807, 0.8268], ["O", 0.5495, 0.1341, 0.7446], ["O", 0.3251, 0.161, 0.6371], ["Hf", 0.8096, 0.7222, 0.8184], ["O", 0.4973, 0.1231, 0.8512], ["O", 0.7049, 0.8473, 0.96], ["O", 0.3085, 0.7759, 0.9019], ["O", 0.6509, 0.5302, 0.8111], ["Ca", 0.509, 0.8322, 0.6658], ["O", 0.8536, 0.6804, 0.9633], ["O", 0.278, 0.4455, 0.8509], ["O", 0.8522, 0.2835, 0.6912], ["Hf", 0.0796, 0.8502, 0.7739], ["Hf", 0.8337, 0.5101, 0.9399], ["O", 0.8748, 0.0785, 0.9116], ["Ca", 0.0031, 0.6474, 0.6558], ["O", 0.2043, 0.0711, 0.7682], ["O", 0.6235, 0.0332, 0.6925], ["O", 0.1638, 0.3254, 0.6372], ["O", 0.1876, 0.8382, 0.9587], ["O", 0.7442, 0.9977, 0.8501], ["Hf", 0.8888, 0.9833, 0.8742], ["O", 0.5462, 0.456, 0.8614], ["O", 0.9605, 0.6811, 0.8066], ["Hf", 0.3759, 0.7249, 0.7687], ["O", 0.2031, 0.0953, 0.6988], ["Hf", 0.4181, 0.9774, 0.882], ["O", 0.0081, 0.9824, 0.959], ["O", 0.6724, 0.789, 0.8015], ["O", 0.5147, 0.6744, 0.851], ["O", 0.7256, 0.7739, 0.696], ["Hf", 0.172, 0.01, 0.6581], ["Ca", 0.5079, 0.1611, 0.9395], ["Hf", 0.8784, 0.6972, 0.7156], ["O", 0.9934, 0.4541, 0.637], ["O", 0.4607, 0.4774, 0.9612], ["O", 0.541, 0.2348, 0.6842], ["Ca", 0.0569, 0.3071, 0.8378], ["O", 0.3115, 0.6364, 0.9589], ["Ca", 0.7967, 0.4748, 0.7768], ["O", 0.3189, 0.1521, 0.9603], ["Hf", 0.5462, 0.5913, 0.7171], ["O", 0.0111, 0.9908, 0.6349], ["O", 0.797, 0.0321, 0.7433], ["Hf", 0.624, 0.6317, 0.8859], ["Hf", 0.8458, 0.8171, 0.9355], ["O", 0.0044, 0.5342, 0.962], ["O", 0.2019, 0.5466, 0.7469], ["O", 0.4335, 0.5764, 0.9033], ["Hf", 0.6489, 0.1642, 0.6608], ["O", 0.9451, 0.082, 0.6806], ["O", 0.5822, 0.0427, 0.9057], ["Hf", 0.1839, 0.1215, 0.8114], ["O", 0.8109, 0.1656, 0.6357], ["O", 0.6742, 0.3568, 0.9614], ["Ca", 0.4558, 0.0735, 0.7892], ["O", 0.9977, 0.9259, 0.9052], ["O", 0.4277, 0.6406, 0.6925], ["Hf", 0.1767, 0.6839, 0.9358], ["O", 0.9214, 0.8853, 0.7903], ["O", 0.4222, 0.407, 0.689], ["O", 0.9766, 0.2952, 0.8803], ["O", 0.8349, 0.1604, 0.9581], ["O", 0.1834, 0.2513, 0.9183], ["O", 0.6937, 0.5309, 0.6974], ["O", 0.122, 0.5667, 0.855], ["Hf", 0.1751, 0.0737, 0.9292], ["O", 0.8604, 0.3471, 0.7451], ["O", 0.3434, 0.6472, 0.638], ["O", 0.5112, 0.0088, 0.6373]]}, "structure_after_r2scan": {"lattice_angstrom": [[9.567, 5.524, 0.0], [-9.567, 5.524, 0.0], [0.0, 0.0, 46.952]], "sites_fractional": [["Ga", 0.9986, 0.4913, 0.5983], ["Ga", 0.1695, 0.8367, 0.5983], ["Ga", 0.0014, 1.0, 0.5955], ["Ga", 0.1669, 0.3304, 0.5973], ["Ga", 0.3323, 0.6636, 0.5992], ["Ga", 0.335, 0.1681, 0.5982], ["Ga", 0.4974, 0.4995, 0.5977], ["Ga", 0.6647, 0.8335, 0.5978], ["Ga", 0.4986, 0.0007, 0.5979], ["Ga", 0.6681, 0.3361, 0.5969], ["Ga", 0.8294, 0.6689, 0.5985], ["Ga", 0.8279, 0.1637, 0.5962], ["N", 0.1654, 0.6652, 0.5857], ["N", 0.3339, 0.0011, 0.584], ["N", 0.1684, 0.1666, 0.5835], ["N", 0.3312, 0.4983, 0.5839], ["N", 0.4975, 0.8327, 0.5847], ["N", 0.5004, 0.3344, 0.5841], ["N", 0.6633, 0.6663, 0.5841], ["N", 0.8326, 0.9991, 0.5838], ["N", 0.6642, 0.1675, 0.5834], ["N", 0.8361, 0.5035, 0.5849], ["N", 0.9997, 0.8311, 0.5838], ["N", 0.9989, 0.3279, 0.5834], ["Ga", 0.1667, 0.6666, 0.5433], ["Ga", 0.3335, 0.0003, 0.5425], ["Ga", 0.1674, 0.1672, 0.5421], ["Ga", 0.3332, 0.5, 0.5425], ["Ga", 0.4994, 0.8331, 0.5429], ["Ga", 0.4998, 0.3334, 0.5425], ["Ga", 0.6663, 0.6666, 0.5425], ["Ga", 0.833, 0.9998, 0.5421], ["Ga", 0.6659, 0.1667, 0.5421], ["Ga", 0.8341, 0.5011, 0.5428], ["Ga", 0.0, 0.8323, 0.5424], ["Ga", 0.0002, 0.3328, 0.5421], ["N", 0.0, 0.5, 0.5286], ["N", 0.1667, 0.8333, 0.5286], ["N", 0.0, 0.0, 0.5286], ["N", 0.1667, 0.3333, 0.5286], ["N", 0.3333, 0.6667, 0.5286], ["N", 0.3333, 0.1667, 0.5286], ["N", 0.5, 0.5, 0.5286], ["N", 0.6667, 0.8333, 0.5286], ["N", 0.5, 0.0, 0.5286], ["N", 0.6667, 0.3333, 0.5286], ["N", 0.8333, 0.6667, 0.5286], ["N", 0.8333, 0.1667, 0.5286], ["Ga", 0.0, 0.5, 0.4869], ["Ga", 0.1667, 0.8333, 0.4869], ["Ga", 0.0, 0.0, 0.4869], ["Ga", 0.1667, 0.3333, 0.4869], ["Ga", 0.3333, 0.6667, 0.4869], ["Ga", 0.3333, 0.1667, 0.4869], ["Ga", 0.5, 0.5, 0.4869], ["Ga", 0.6667, 0.8333, 0.4869], ["Ga", 0.5, 0.0, 0.4869], ["Ga", 0.6667, 0.3333, 0.4869], ["Ga", 0.8333, 0.6667, 0.4869], ["Ga", 0.8333, 0.1667, 0.4869], ["N", 0.1667, 0.6667, 0.4733], ["N", 0.3333, 1.0, 0.4733], ["N", 0.1667, 0.1667, 0.4733], ["N", 0.3333, 0.5, 0.4733], ["N", 0.5, 0.8333, 0.4733], ["N", 0.5, 0.3333, 0.4733], ["N", 0.6667, 0.6667, 0.4733], ["N", 0.8333, 1.0, 0.4733], ["N", 0.6667, 0.1667, 0.4733], ["N", 0.8333, 0.5, 0.4733], ["N", 0.0, 0.8333, 0.4733], ["N", 1.0, 0.3333, 0.4733], ["Ga", 0.1667, 0.6667, 0.4316], ["Ga", 0.3333, 1.0, 0.4316], ["Ga", 0.1667, 0.1667, 0.4316], ["Ga", 0.3333, 0.5, 0.4316], ["Ga", 0.5, 0.8333, 0.4316], ["Ga", 0.5, 0.3333, 0.4316], ["Ga", 0.6667, 0.6667, 0.4316], ["Ga", 0.8333, 1.0, 0.4316], ["Ga", 0.6667, 0.1667, 0.4316], ["Ga", 0.8333, 0.5, 0.4316], ["Ga", 0.0, 0.8333, 0.4316], ["Ga", 1.0, 0.3333, 0.4316], ["N", 0.0, 0.5, 0.418], ["N", 0.1667, 0.8333, 0.418], ["N", 0.0, 0.0, 0.418], ["N", 0.1667, 0.3333, 0.418], ["N", 0.3333, 0.6667, 0.418], ["N", 0.3333, 0.1667, 0.418], ["N", 0.5, 0.5, 0.418], ["N", 0.6667, 0.8333, 0.418], ["N", 0.5, 0.0, 0.418], ["N", 0.6667, 0.3333, 0.418], ["N", 0.8333, 0.6667, 0.418], ["N", 0.8333, 0.1667, 0.418], ["Ga", 0.0, 0.5, 0.3763], ["Ga", 0.1667, 0.8333, 0.3763], ["Ga", 0.0, 0.0, 0.3763], ["Ga", 0.1667, 0.3333, 0.3763], ["Ga", 0.3333, 0.6667, 0.3763], ["Ga", 0.3333, 0.1667, 0.3763], ["Ga", 0.5, 0.5, 0.3763], ["Ga", 0.6667, 0.8333, 0.3763], ["Ga", 0.5, 0.0, 0.3763], ["Ga", 0.6667, 0.3333, 0.3763], ["Ga", 0.8333, 0.6667, 0.3763], ["Ga", 0.8333, 0.1667, 0.3763], ["N", 0.1667, 0.6667, 0.3627], ["N", 0.3333, 1.0, 0.3627], ["N", 0.1667, 0.1667, 0.3627], ["N", 0.3333, 0.5, 0.3627], ["N", 0.5, 0.8333, 0.3627], ["N", 0.5, 0.3333, 0.3627], ["N", 0.6667, 0.6667, 0.3627], ["N", 0.8333, 1.0, 0.3627], ["N", 0.6667, 0.1667, 0.3627], ["N", 0.8333, 0.5, 0.3627], ["N", 0.0, 0.8333, 0.3627], ["N", 1.0, 0.3333, 0.3627], ["H", 0.3333, 1.0, 0.341], ["H", 0.1667, 0.1667, 0.341], ["H", 0.3333, 0.5, 0.341], ["H", 0.5, 0.8333, 0.341], ["H", 0.6667, 0.6667, 0.341], ["H", 0.6667, 0.1667, 0.341], ["H", 0.8333, 0.5, 0.341], ["H", 0.0, 0.8333, 0.341], ["H", 1.0, 0.3333, 0.341], ["Ga", 0.0024, 0.5044, 0.001], ["Ga", 0.1709, 0.8363, 0.9982], ["Ga", 0.0025, 0.0002, 0.999], ["Ga", 0.1606, 0.3343, 0.0003], ["Ga", 0.3326, 0.6631, 0.999], ["Ga", 0.3322, 0.1667, 0.9994], ["Ga", 0.4967, 0.4964, 0.9995], ["Ga", 0.6708, 0.8334, 1.0], ["Ga", 0.5048, 0.9981, 0.9999], ["Ga", 0.6676, 0.3364, 0.0008], ["Ga", 0.8379, 0.6702, 0.0026], ["Ga", 0.8335, 0.1686, 0.9986], ["N", 0.1707, 0.6702, 0.0135], ["N", 0.3378, 0.0013, 0.0128], ["N", 0.1658, 0.1686, 0.0128], ["N", 0.3306, 0.4981, 0.0138], ["N", 0.5013, 0.829, 0.0128], ["N", 0.4987, 0.3321, 0.0136], ["N", 0.6658, 0.6648, 0.0132], ["N", 0.8365, 0.0025, 0.013], ["N", 0.6687, 0.1688, 0.0134], ["N", 0.8346, 0.5017, 0.0146], ["N", 0.0063, 0.8376, 0.0139], ["N", 0.9954, 0.3343, 0.0139], ["Ga", 0.1677, 0.6678, 0.0549], ["Ga", 0.3339, 1.0, 0.0546], ["Ga", 0.1665, 0.167, 0.0548], ["Ga", 0.3328, 0.5, 0.0551], ["Ga", 0.4997, 0.8323, 0.0548], ["Ga", 0.4995, 0.333, 0.0551], ["Ga", 0.6658, 0.6661, 0.0551], ["Ga", 0.8343, 0.0009, 0.0548], ["Ga", 0.6673, 0.167, 0.055], ["Ga", 0.8335, 0.4998, 0.0558], ["Ga", 0.002, 0.8347, 0.0553], ["Ga", 0.999, 0.3331, 0.0553], ["N", 0.0, 0.5, 0.0689], ["N", 0.1667, 0.8333, 0.0689], ["N", 0.0, 0.0, 0.0689], ["N", 0.1667, 0.3333, 0.0689], ["N", 0.3333, 0.6667, 0.0689], ["N", 0.3333, 0.1667, 0.0689], ["N", 0.5, 0.5, 0.0689], ["N", 0.6667, 0.8333, 0.0689], ["N", 0.5, 0.0, 0.0689], ["N", 0.6667, 0.3333, 0.0689], ["N", 0.8333, 0.6667, 0.0689], ["N", 0.8333, 0.1667, 0.0689], ["Ga", 0.0, 0.5, 0.1106], ["Ga", 0.1667, 0.8333, 0.1106], ["Ga", 0.0, 0.0, 0.1106], ["Ga", 0.1667, 0.3333, 0.1106], ["Ga", 0.3333, 0.6667, 0.1106], ["Ga", 0.3333, 0.1667, 0.1106], ["Ga", 0.5, 0.5, 0.1106], ["Ga", 0.6667, 0.8333, 0.1106], ["Ga", 0.5, 0.0, 0.1106], ["Ga", 0.6667, 0.3333, 0.1106], ["Ga", 0.8333, 0.6667, 0.1106], ["Ga", 0.8333, 0.1667, 0.1106], ["N", 0.1667, 0.6667, 0.1243], ["N", 0.3333, 1.0, 0.1243], ["N", 0.1667, 0.1667, 0.1243], ["N", 0.3333, 0.5, 0.1243], ["N", 0.5, 0.8333, 0.1243], ["N", 0.5, 0.3333, 0.1243], ["N", 0.6667, 0.6667, 0.1243], ["N", 0.8333, 1.0, 0.1243], ["N", 0.6667, 0.1667, 0.1243], ["N", 0.8333, 0.5, 0.1243], ["N", 0.0, 0.8333, 0.1243], ["N", 1.0, 0.3333, 0.1243], ["Ga", 0.1667, 0.6667, 0.1659], ["Ga", 0.3333, 1.0, 0.1659], ["Ga", 0.1667, 0.1667, 0.1659], ["Ga", 0.3333, 0.5, 0.1659], ["Ga", 0.5, 0.8333, 0.1659], ["Ga", 0.5, 0.3333, 0.1659], ["Ga", 0.6667, 0.6667, 0.1659], ["Ga", 0.8333, 1.0, 0.1659], ["Ga", 0.6667, 0.1667, 0.1659], ["Ga", 0.8333, 0.5, 0.1659], ["Ga", 0.0, 0.8333, 0.1659], ["Ga", 1.0, 0.3333, 0.1659], ["N", 0.0, 0.5, 0.1796], ["N", 0.1667, 0.8333, 0.1796], ["N", 0.0, 0.0, 0.1796], ["N", 0.1667, 0.3333, 0.1796], ["N", 0.3333, 0.6667, 0.1796], ["N", 0.3333, 0.1667, 0.1796], ["N", 0.5, 0.5, 0.1796], ["N", 0.6667, 0.8333, 0.1796], ["N", 0.5, 0.0, 0.1796], ["N", 0.6667, 0.3333, 0.1796], ["N", 0.8333, 0.6667, 0.1796], ["N", 0.8333, 0.1667, 0.1796], ["Ga", 0.0, 0.5, 0.2213], ["Ga", 0.1667, 0.8333, 0.2213], ["Ga", 0.0, 0.0, 0.2213], ["Ga", 0.1667, 0.3333, 0.2213], ["Ga", 0.3333, 0.6667, 0.2213], ["Ga", 0.3333, 0.1667, 0.2213], ["Ga", 0.5, 0.5, 0.2213], ["Ga", 0.6667, 0.8333, 0.2213], ["Ga", 0.5, 0.0, 0.2213], ["Ga", 0.6667, 0.3333, 0.2213], ["Ga", 0.8333, 0.6667, 0.2213], ["Ga", 0.8333, 0.1667, 0.2213], ["N", 0.1667, 0.6667, 0.2349], ["N", 0.3333, 1.0, 0.2349], ["N", 0.1667, 0.1667, 0.2349], ["N", 0.3333, 0.5, 0.2349], ["N", 0.5, 0.8333, 0.2349], ["N", 0.5, 0.3333, 0.2349], ["N", 0.6667, 0.6667, 0.2349], ["N", 0.8333, 1.0, 0.2349], ["N", 0.6667, 0.1667, 0.2349], ["N", 0.8333, 0.5, 0.2349], ["N", 0.0, 0.8333, 0.2349], ["N", 1.0, 0.3333, 0.2349], ["H", 0.3333, 1.0, 0.2566], ["H", 0.1667, 0.1667, 0.2566], ["H", 0.3333, 0.5, 0.2566], ["H", 0.5, 0.8333, 0.2566], ["H", 0.6667, 0.6667, 0.2566], ["H", 0.6667, 0.1667, 0.2566], ["H", 0.8333, 0.5, 0.2566], ["H", 0.0, 0.8333, 0.2566], ["H", 1.0, 0.3333, 0.2566], ["O", 0.1746, 0.8539, 0.6381], ["Hf", 0.8317, 0.855, 0.6605], ["O", 0.7916, 0.4145, 0.8566], ["O", 0.3838, 0.2744, 0.8209], ["O", 0.8068, 0.7759, 0.859], ["O", 0.0455, 0.0915, 0.8454], ["O", 0.6429, 0.2821, 0.8012], ["O", 0.669, 0.3421, 0.6366], ["O", 0.5418, 0.7503, 0.7457], ["O", 0.8511, 0.3549, 0.9188], ["O", 0.9536, 0.8978, 0.7374], ["O", 0.5445, 0.0013, 0.9617], ["O", 0.4159, 0.4271, 0.7454], ["Hf", 0.9896, 0.2785, 0.9259], ["O", 0.5023, 0.8952, 0.7942], ["Hf", 0.5798, 0.8602, 0.8299], ["O", 0.1632, 0.4987, 0.9118], ["O", 0.6792, 0.8476, 0.637], ["Hf", 0.0229, 0.4573, 0.7195], ["O", 0.3606, 0.5708, 0.7937], ["O", 0.1304, 0.3477, 0.9617], ["Hf", 0.3117, 0.4645, 0.9377], ["O", 0.3207, 0.0538, 0.9055], ["O", 0.9814, 0.5894, 0.7007], ["Hf", 0.9854, 0.2922, 0.659], ["Hf", 0.6015, 0.3192, 0.839], ["Hf", 0.5771, 0.4128, 0.6655], ["O", 0.1829, 0.9418, 0.8173], ["O", 0.8206, 0.6837, 0.6381], ["O", 0.7071, 0.8321, 0.9055], ["O", 0.2422, 0.8003, 0.7763], ["Hf", 0.9502, 0.4603, 0.8814], ["Ca", 0.4037, 0.2163, 0.7237], ["O", 0.9918, 0.8339, 0.682], ["Ca", 0.173, 0.7418, 0.8255], ["O", 0.1373, 0.4341, 0.6863], ["O", 0.7199, 0.6577, 0.747], ["Hf", 0.722, 0.1537, 0.7275], ["O", 0.0925, 0.2694, 0.7341], ["Hf", 0.3234, 0.4916, 0.6635], ["O", 0.7425, 0.6091, 0.9148], ["Hf", 0.2385, 0.3956, 0.7617], ["O", 0.9997, 0.624, 0.91], ["Hf", 0.6859, 0.9923, 0.9352], ["O", 0.3904, 0.8166, 0.8511], ["O", 0.4823, 0.4858, 0.6372], ["Hf", 0.7586, 0.8499, 0.7604], ["Hf", 0.3095, 0.6189, 0.8752], ["O", 0.9732, 0.6773, 0.7502], ["Hf", 0.0222, 0.0825, 0.7169], ["O", 0.1543, 0.2795, 0.7962], ["Hf", 0.4391, 0.4821, 0.827], ["O", 0.5523, 0.1356, 0.7442], ["O", 0.3227, 0.1625, 0.6373], ["Hf", 0.8101, 0.7258, 0.8185], ["O", 0.4973, 0.1201, 0.8514], ["O", 0.7052, 0.8486, 0.9603], ["O", 0.3067, 0.7751, 0.9021], ["O", 0.648, 0.5352, 0.8114], ["Ca", 0.5057, 0.8347, 0.6657], ["O", 0.8536, 0.6805, 0.9634], ["O", 0.2811, 0.4471, 0.8517], ["O", 0.8522, 0.2867, 0.6914], ["Hf", 0.0802, 0.8502, 0.7745], ["Hf", 0.8323, 0.5107, 0.9396], ["O", 0.8754, 0.0792, 0.9123], ["Ca", 0.0008, 0.6499, 0.6558], ["O", 0.2173, 0.0706, 0.7698], ["O", 0.6231, 0.0354, 0.6923], ["O", 0.1625, 0.3278, 0.6373], ["O", 0.1863, 0.8355, 0.959], ["O", 0.7414, 0.9962, 0.8509], ["Hf", 0.8893, 0.9857, 0.8745], ["O", 0.5482, 0.4567, 0.862], ["O", 0.9566, 0.6795, 0.8064], ["Hf", 0.3772, 0.7271, 0.7691], ["O", 0.1957, 0.0956, 0.6992], ["Hf", 0.416, 0.9747, 0.8822], ["O", 0.0084, 0.9826, 0.9593], ["O", 0.6768, 0.796, 0.8014], ["O", 0.5176, 0.6759, 0.8507], ["O", 0.7284, 0.7768, 0.6967], ["Hf", 0.1696, 0.0128, 0.6585], ["Ca", 0.5087, 0.1618, 0.9391], ["Hf", 0.8806, 0.7002, 0.7156], ["O", 0.9932, 0.4582, 0.6371], ["O", 0.4594, 0.477, 0.9614], ["O", 0.5392, 0.236, 0.6845], ["Ca", 0.0626, 0.3103, 0.8383], ["O", 0.3104, 0.6363, 0.9591], ["Ca", 0.7882, 0.4761, 0.7763], ["O", 0.3192, 0.1508, 0.9603], ["Hf", 0.5474, 0.5944, 0.7174], ["O", 0.0098, 0.9933, 0.635], ["O", 0.8049, 0.0358, 0.7419], ["Hf", 0.6253, 0.6343, 0.8858], ["Hf", 0.8457, 0.8179, 0.9356], ["O", 0.0021, 0.5329, 0.962], ["O", 0.2016, 0.5492, 0.7472], ["O", 0.4349, 0.5791, 0.9034], ["Hf", 0.6479, 0.1664, 0.6608], ["O", 0.9402, 0.0823, 0.6801], ["O", 0.5791, 0.0402, 0.906], ["Hf", 0.1863, 0.121, 0.8123], ["O", 0.8109, 0.1702, 0.6357], ["O", 0.6743, 0.3572, 0.9615], ["Ca", 0.4526, 0.073, 0.7883], ["O", 0.9973, 0.9269, 0.9053], ["O", 0.4297, 0.6441, 0.6925], ["Hf", 0.175, 0.682, 0.9358], ["O", 0.9243, 0.8893, 0.7905], ["O", 0.4217, 0.4096, 0.6895], ["O", 0.9766, 0.2938, 0.8805], ["O", 0.8347, 0.1619, 0.9586], ["O", 0.1866, 0.253, 0.9187], ["O", 0.6939, 0.5323, 0.6977], ["O", 0.1205, 0.5635, 0.8552], ["Hf", 0.1753, 0.0743, 0.9291], ["O", 0.8616, 0.3494, 0.7456], ["O", 0.3423, 0.6483, 0.6381], ["O", 0.511, 0.012, 0.6372]]}, "definitions": "The barrier for holes is the channel's valence edge less the insulator's, and that for electrons is the insulator's conduction edge less the channel's. By our own rule, the glass's valence edge passes over one filled level for every 20 anions, which in oxides usually puts it 0.2 to 0.7 eV under the highest, and with nitrogen can put it further. Its conduction edge passes over up to as many empty levels that are spread over fewer than ten atoms.", "notes_on_the_results": {"known_limit": "Against 12 measured cases on GaN and SiC, ten of this method's conduction edges were within about 0.8 eV, as often high as low. MgO's was about 3 eV too low, and that of an oxide of Al and Ti 1.5 eV too high. So a change in the barrier for electrons between insulators was no better than predicting none. "}, "run_times": ["r²SCAN and HSE06 on the channel's crystal (4 atoms): 11 s on 16 vCPUs (Intel Xeon).", "melt, quench and vibrations of the glass with PET-MAD, 6 runs (98 atoms): 2,226 to 2,984 s each on 4 vCPUs (AMD EPYC).", "r²SCAN relaxation of the glass in the DFT code, 6 runs (98 atoms): 132 to 1,008 s each on 16 vCPUs (AMD EPYC, Intel Xeon).", "levels of the glass in the DFT code, once with HSE06 and twice with dielectric-dependent PBE0, 6 runs (98 atoms): 414 to 530 s each on 16 vCPUs (AMD EPYC).", "melt and quench of the insulator on the channel with PET-MAD, 10 runs (289 atoms): 1,021 to 2,024 s each on 16 vCPUs (AMD EPYC, Intel Xeon).", "r²SCAN relaxation of the stack in the DFT code, 10 runs (379 atoms): 470 to 674 s each on 16 vCPUs (AMD EPYC, Intel Xeon)."]}